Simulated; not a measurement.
{"material": "Rh₂Si on InP(110)", "family": "semiconductors under one contact", "design": {"semiconductor": "InP", "face": "(110)", "contact": "Rh2Si"}, "name": "Rh₂Si on InP(110)", "semiconductor": "InP", "semiconductor_face": "(110)", "contact": "Rh2Si", "contact_structure": "Co₂Si type", "contact_space_group": "Pnma", "spin": "none, so any magnetic order is left out", "terminating_element": null, "segregated_element": null, "method": "Periodic cells of alternating semiconductor and contact, each with two interfaces and its own orientation of the contact, which takes the strain. The learned potential PET-MAD chose each cell's endings and arrangement. Our DFT code then relaxed all but the semiconductor's middle in r²SCAN (PAW, 480 eV). A barrier joins r²SCAN's Fermi level to the bulk's HSE06 band edges through the electrostatic potential in that middle, with spin–orbit coupling in the valence edge. It and the interface energy are means of the cell's two interfaces. The interface energy is against the bulk semiconductor and the strained contact, whose strain energy is the learned potential's, at the chemical potentials given, which are in the middle of any range that is left free, and against the pure element for any added atoms. That with no reservoir has each cell at the potentials that favour it least, of those that the two crystals allow. A relaxation has settled once its forces are under 0.12 eV/Å and the next step promises under 0.03 eV, or once they are under 0.35 eV/Å and two steps have gained under 0.03 eV.", "check_against_measurements": {"summary": "The calculated electron barriers were compared with 84 published values, for cleanly laid metals and a few silicides on 16 semiconductors, and their difference between two semiconductors under one contact was 0.42 eV off (root mean square), or 0.38 eV without two partly finished cases. Diamond, SiC, GaN and ZnO were then set aside, as their barriers had been 0.6 to 1.2 eV off in separate checks of changing the contact, and on the other eleven it was 0.30 eV off, against 0.58 eV for predicting none, with barriers that were 0.16 eV too low on average, and nearly 0.4 eV on ZnS, ZnTe and CdTe. The difference between two contacts on one III–V crystal was worse than predicting none, and so was that between two nitrides or other such compounds on Si or Ge. On Ge, counting a later comparison, six of the seven contacts that were calculated under 0.35 eV measure 0.49 to 0.60. The ordered alloys, InAs, GaSb, AlSb, AlP, BP, BAs, BeTe, CdSe, the polar faces of CdS, compound contacts on any of these but Si and Ge, hole barriers, interface energies and the effect of changing the face are unchecked.", "properties": {"electron barrier": {"bar": "missed, with an error in a change of 0.42 eV, against a bar of 0.40 and 1.50 for predicting no change, once two partly finished cases are counted", "least_change_taken_as_resolved": "0.45 eV"}}, "failed": {"a barrier's change between two contacts on one III–V crystal": "an error in a change of 0.22 eV, against a bar of 0.40 and 0.17 for predicting no change", "a barrier's change between two nitrides or other such compounds on Si or Ge": "an error in a change of 0.36 eV, against a bar of 0.40 and 0.26 for predicting no change"}}, "notes": ["with one cell, the barrier is that of the arrangement found, and another search could give a different one", "every interface is clean and at 0 K; the search lets the outer 3 to 4 Å of each crystal mix, which for a reactive metal can take up most or all of the contact, as that may be only 11 Å thick", "the search is short and can miss the lowest arrangement, and the barriers have no image lowering or band bending", "the k-mesh is shifted to leave out the zone's centre, so states at a band's very edge aren't sampled; a negative barrier means that the Fermi level lies in the band, and its size is rough", "VASP supplied the band edges' small steps from the k-mesh to the true extrema, and the spin–orbit shift"], "caution": "Some of these results are doubtful; see the notes after them.", "electron_barrier_eV": 0.16, "hole_barrier_eV": 1.17, "hse06_band_gap_eV": 1.34, "interface_energy_J_per_m2": 0.87, "interface_energy_with_no_reservoir_J_per_m2": 1.05, "values_are": "means over the cells", "cells_without_a_result": 0, "barrier_standard_error_eV": 0.15, "barrier_standard_error_is": "from the difference between a cell's two interfaces", "chemical_potentials_against_the_elements_eV": {"In": -0.38, "P": -0.38, "Rh": -0.56, "Si": -1.12}, "cells": [{"contact_face": "(010)", "contact_strains_percent": [-1.8, -6.3], "area_angstrom2": 73.9, "formula": "In39P39Rh57Si27", "electron_barrier_eV": 0.16, "hole_barrier_eV": 1.17, "interface_energy_J_per_m2": 0.87, "rough_electron_barriers_at_the_semiconductors_upper_and_lower_faces_from_the_field_in_its_middle_eV": [0.02, 0.31], "k_mesh": [4, 4, 1], "largest_force_eV_per_angstrom": 0.047, "relaxation_settled": true, "thickest_mixed_layer_angstrom": 0.0, "contact_atoms": 84, "contact_atoms_over_3.6_angstrom_from_the_semiconductors": 60, "structure_from_the_learned_potential": {"lattice_angstrom": [[4.174, 5.904, 0.0], [-8.349, 5.904, 0.0], [3.908, -3.233, 41.838]], "species": ["Rh", "Rh", "Rh", "Si", "Rh", "Rh", "Si", "Rh", "Rh", "Si", "Rh", "Si", "Si", "Si", "Si", "Si", "Rh", "Rh", "Rh", "Rh", "Rh", "Rh", "Rh", "Rh", "Rh", "P", "P", "P", "In", "In", "In", "In", "In", "P", "In", "P", "P", "P", "P", "P", "In", "In", "In", "In", "In", "In", "P", "P", "P", "In", "In", "In", "P", "P", "P", "In", "In", "In", "P", "P", "P", "In", "In", "In", "P", "P", "P", "In", "In", "In", "P", "P", "P", "In", "In", "In", "P", "P", "P", "P", "P", "In", "In", "In", "P", "In", "In", "In", "P", "P", "P", "P", "P", "P", "In", "In", "In", "In", "In", "P", "In", "P", "P", "Rh", "Rh", "Rh", "Rh", "Rh", "Rh", "Rh", "Rh", "Si", "Si", "Si", "Rh", "Rh", "Si", "Rh", "Rh", "Si", "Rh", "Rh", "Si", "Si", "Rh", "Rh", "Si", "Si", "Rh", "Rh", "Rh", "Rh", "Rh", "Rh", "Si", "Si", "Rh", "Rh", "Si", "Si", "Rh", "Rh", "Rh", "Rh", "Si", "Si", "Rh", "Rh", "Rh", "Rh", "Si", "Si", "Rh", "Rh", "Rh", "Rh", "Rh", "Rh", "Si", "Si", "Rh", "Rh"], "cartesian_positions_angstrom": [[-3.703, 2.66, -16.034], [-4.545, 8.972, -15.926], [2.073, 5.051, -15.955], [-2.477, 4.688, -15.904], [-0.009, 3.063, -15.847], [-0.391, 5.86, -15.846], [-5.852, 4.359, -15.823], [-4.332, 6.163, -15.837], [-7.749, 5.822, -15.85], [-1.699, 1.44, -15.88], [-2.137, 7.915, -15.764], [-6.414, 7.709, -15.689], [3.402, 5.274, -14.03], [-0.525, 7.648, -14.005], [-3.762, 7.612, -13.885], [-0.124, 4.37, -13.858], [-2.069, 3.013, -13.892], [-3.101, 9.845, -13.816], [-4.495, 4.103, -13.783], [-2.158, 5.758, -13.773], [2.011, 3.366, -13.7], [1.336, 6.255, -13.41], [-5.765, 6.544, -13.4], [-0.12, 1.459, -12.939], [-2.004, 8.013, -12.094], [-5.897, 4.386, -12.064], [-2.064, 1.958, -11.889], [-6.568, 7.99, -11.847], [-3.602, 5.887, -11.479], [-4.067, 11.28, -11.355], [-0.358, 6.088, -11.342], [-1.949, 8.671, -9.52], [-2.124, 2.975, -9.441], [-0.03, 4.461, -9.415], [2.019, 2.92, -9.418], [-4.136, 4.516, -9.356], [-4.151, 10.122, -9.192], [2.078, 7.385, -7.355], [-6.28, 7.361, -7.327], [-2.043, 7.398, -7.303], [-0.004, 5.893, -7.285], [4.15, 5.907, -7.277], [-4.133, 5.941, -7.271], [-2.087, 8.855, -5.218], [-6.262, 8.855, -5.218], [-2.087, 2.952, -5.218], [-4.174, 4.428, -5.218], [-4.174, 10.331, -5.218], [0.0, 4.428, -5.218], [-4.174, 5.904, -3.131], [-4.174, 11.807, -3.131], [0.0, 5.904, -3.131], [-2.087, 7.38, -3.131], [-6.262, 7.38, -3.131], [2.087, 7.38, -3.131], [-2.087, 8.855, -1.044], [-6.262, 8.855, -1.044], [-2.087, 2.952, -1.044], [-4.174, 4.428, -1.044], [-4.174, 10.331, -1.044], [0.0, 4.428, -1.044], [-4.174, 5.904, 1.044], [-8.349, 5.904, 1.044], [0.0, 5.904, 1.044], [-2.087, 7.38, 1.044], [-6.262, 7.38, 1.044], [2.087, 7.38, 1.044], [-2.087, 8.855, 3.131], [-6.262, 8.855, 3.131], [-2.087, 2.952, 3.131], [-4.174, 4.428, 3.131], [-4.174, 10.331, 3.131], [0.0, 4.428, 3.131], [-4.174, 5.904, 5.218], [-8.349, 5.904, 5.218], [0.0, 5.904, 5.218], [-2.087, 7.38, 5.218], [-6.262, 7.38, 5.218], [2.087, 7.38, 5.218], [-4.181, 10.301, 7.281], [-0.014, 4.4, 7.285], [-6.274, 8.842, 7.298], [-2.109, 2.94, 7.304], [-2.073, 8.855, 7.307], [-4.169, 4.442, 7.321], [4.144, 5.901, 9.319], [-0.019, 5.873, 9.34], [-4.15, 5.948, 9.379], [-6.285, 7.346, 9.395], [2.055, 7.347, 9.411], [-2.052, 7.395, 9.439], [-4.241, 10.195, 11.288], [-0.053, 4.332, 11.379], [-4.145, 4.543, 11.488], [-2.013, 8.919, 11.496], [-2.201, 2.895, 11.506], [-6.336, 8.724, 11.537], [-0.373, 5.638, 13.477], [-3.802, 11.15, 13.516], [-6.766, 7.612, 13.824], [-3.802, 5.254, 13.947], [-2.24, 2.16, 14.018], [-2.023, 8.575, 14.096], [-0.379, 1.436, 15.078], [-1.913, 6.69, 15.266], [-6.032, 6.086, 15.377], [-1.955, 3.818, 15.517], [-3.492, 9.52, 15.603], [1.085, 6.652, 15.591], [2.022, 2.922, 15.675], [-4.859, 3.509, 15.672], [3.001, 5.156, 15.776], [0.251, 4.415, 15.858], [-4.108, 7.29, 15.923], [-3.876, 11.448, 17.656], [-0.746, 5.61, 17.642], [-1.982, 10.016, 17.599], [-0.281, 2.812, 17.678], [-4.567, 5.874, 17.771], [-6.684, 7.423, 17.696], [-2.356, 7.71, 17.732], [1.793, 4.78, 17.776], [2.269, 7.073, 17.791], [-2.754, 4.415, 17.73], [0.305, 8.256, 17.801], [-4.774, 8.714, 17.896], [-0.985, 7.674, 19.785], [3.257, 4.662, 19.787], [-2.488, 5.825, 19.791], [1.633, 2.886, 19.81], [-4.623, 4.067, 19.822], [-0.493, 1.073, 19.868], [-6.347, 6.1, 19.842], [-2.156, 3.107, 19.762], [-4.294, 7.305, 19.81], [-0.182, 4.344, 19.729], [-3.062, 9.399, 19.808], [0.969, 6.399, 19.801], [-2.694, 4.418, 21.832], [-6.886, 7.395, 21.874], [0.303, 8.242, 21.835], [-3.859, 11.206, 21.851], [-4.487, 5.925, 21.861], [-0.336, 2.992, 21.823], [-1.858, 10.008, 21.852], [2.296, 7.053, 21.849], [-2.363, 7.69, 21.871], [1.805, 4.747, 21.82], [-0.675, 5.659, 21.891], [-4.86, 8.608, 21.826], [-0.926, 7.614, 23.912], [3.176, 4.706, 23.82], [-2.515, 5.798, 23.915], [1.657, 2.907, 23.927], [-4.661, 4.028, 23.823], [-0.462, 1.133, 23.833], [-6.314, 6.089, 23.921], [-2.183, 3.119, 23.859], [-4.296, 7.284, 23.926], [-0.186, 4.348, 23.933], [-3.18, 9.375, 23.869], [1.095, 6.395, 23.94]]}, "structure_relaxed_in_r2scan": {"lattice_angstrom": [[4.174, 5.904, 0.0], [-8.349, 5.904, 0.0], [3.913, -3.233, 41.912]], "species": ["Rh", "Rh", "Rh", "Si", "Rh", "Rh", "Si", "Rh", "Rh", "Si", "Rh", "Si", "Si", "Si", "Si", "Si", "Rh", "Rh", "Rh", "Rh", "Rh", "Rh", "Rh", "Rh", "Rh", "P", "P", "P", "In", "In", "In", "In", "In", "P", "In", "P", "P", "P", "P", "P", "In", "In", "In", "In", "In", "In", "P", "P", "P", "In", "In", "In", "P", "P", "P", "In", "In", "In", "P", "P", "P", "In", "In", "In", "P", "P", "P", "In", "In", "In", "P", "P", "P", "In", "In", "In", "P", "P", "P", "P", "P", "In", "In", "In", "P", "In", "In", "In", "P", "P", "P", "P", "P", "P", "In", "In", "In", "In", "In", "P", "In", "P", "P", "Rh", "Rh", "Rh", "Rh", "Rh", "Rh", "Rh", "Rh", "Si", "Si", "Si", "Rh", "Rh", "Si", "Rh", "Rh", "Si", "Rh", "Rh", "Si", "Si", "Rh", "Rh", "Si", "Si", "Rh", "Rh", "Rh", "Rh", "Rh", "Rh", "Si", "Si", "Rh", "Rh", "Si", "Si", "Rh", "Rh", "Rh", "Rh", "Si", "Si", "Rh", "Rh", "Rh", "Rh", "Si", "Si", "Rh", "Rh", "Rh", "Rh", "Rh", "Rh", "Si", "Si", "Rh", "Rh"], "cartesian_positions_angstrom": [[-3.77, 2.712, -16.059], [-4.528, 8.979, -16.004], [2.123, 5.105, -15.962], [-2.484, 4.73, -15.909], [0.009, 3.093, -15.892], [-0.368, 5.856, -15.87], [-5.871, 4.327, -15.85], [-4.356, 6.178, -15.888], [-7.713, 5.794, -15.902], [-1.729, 1.509, -15.94], [-2.151, 7.868, -15.762], [-6.417, 7.732, -15.766], [3.46, 5.394, -14.017], [-0.533, 7.711, -14.001], [-3.804, 7.592, -13.901], [-0.113, 4.306, -13.879], [-2.084, 2.99, -13.938], [-3.133, 9.826, -13.842], [-4.516, 4.16, -13.806], [-2.058, 5.773, -13.771], [2.079, 3.418, -13.747], [1.289, 6.241, -13.479], [-5.864, 6.591, -13.554], [-0.159, 1.502, -12.801], [-2.103, 7.986, -12.089], [-5.955, 4.349, -12.053], [-2.155, 1.978, -11.883], [-6.526, 8.004, -11.905], [-3.638, 5.77, -11.564], [-4.058, 11.278, -11.295], [-0.356, 6.158, -11.326], [-1.919, 8.703, -9.529], [-2.123, 3.004, -9.424], [-0.015, 4.462, -9.431], [2.027, 2.899, -9.437], [-4.135, 4.548, -9.344], [-4.147, 10.085, -9.149], [2.076, 7.386, -7.349], [-6.29, 7.362, -7.316], [-2.034, 7.405, -7.297], [-0.003, 5.883, -7.302], [4.146, 5.906, -7.28], [-4.132, 5.965, -7.264], [-2.087, 8.855, -5.218], [-6.262, 8.855, -5.218], [-2.087, 2.952, -5.218], [-4.174, 4.428, -5.218], [-4.174, 10.331, -5.218], [0.0, 4.428, -5.218], [-4.174, 5.904, -3.131], [-4.174, 11.807, -3.131], [0.0, 5.904, -3.131], [-2.087, 7.38, -3.131], [-6.262, 7.38, -3.131], [2.087, 7.38, -3.131], [-2.087, 8.855, -1.044], [-6.262, 8.855, -1.044], [-2.087, 2.952, -1.044], [-4.174, 4.428, -1.044], [-4.174, 10.331, -1.044], [0.0, 4.428, -1.044], [-4.174, 5.904, 1.044], [-8.349, 5.904, 1.044], [0.0, 5.904, 1.044], [-2.087, 7.38, 1.044], [-6.262, 7.38, 1.044], [2.087, 7.38, 1.044], [-2.087, 8.855, 3.131], [-6.262, 8.855, 3.131], [-2.087, 2.952, 3.131], [-4.174, 4.428, 3.131], [-4.174, 10.331, 3.131], [0.0, 4.428, 3.131], [-4.174, 5.904, 5.218], [-8.349, 5.904, 5.218], [0.0, 5.904, 5.218], [-2.087, 7.38, 5.218], [-6.262, 7.38, 5.218], [2.087, 7.38, 5.218], [-4.176, 10.302, 7.275], [-0.008, 4.394, 7.276], [-6.266, 8.836, 7.308], [-2.106, 2.934, 7.317], [-2.07, 8.851, 7.318], [-4.168, 4.441, 7.32], [4.162, 5.888, 9.327], [-0.009, 5.86, 9.34], [-4.15, 5.93, 9.397], [-6.276, 7.344, 9.387], [2.067, 7.334, 9.4], [-2.047, 7.377, 9.425], [-4.202, 10.175, 11.291], [-0.048, 4.325, 11.37], [-4.145, 4.526, 11.5], [-1.992, 8.876, 11.498], [-2.192, 2.89, 11.49], [-6.32, 8.73, 11.532], [-0.311, 5.618, 13.486], [-3.796, 11.165, 13.513], [-6.747, 7.649, 13.832], [-3.842, 5.203, 13.985], [-2.25, 2.114, 13.989], [-2.05, 8.506, 14.105], [-0.366, 1.459, 15.034], [-1.897, 6.614, 15.267], [-6.023, 6.104, 15.363], [-1.918, 3.808, 15.466], [-3.479, 9.54, 15.588], [1.064, 6.664, 15.617], [2.073, 2.95, 15.674], [-4.904, 3.46, 15.693], [3.011, 5.194, 15.779], [0.276, 4.395, 15.885], [-4.096, 7.307, 15.906], [-3.87, 11.477, 17.631], [-0.724, 5.635, 17.643], [-2.01, 10.024, 17.639], [-0.294, 2.831, 17.677], [-4.583, 5.882, 17.75], [-6.694, 7.466, 17.72], [-2.344, 7.706, 17.691], [1.823, 4.803, 17.78], [2.242, 7.104, 17.827], [-2.743, 4.447, 17.7], [0.289, 8.296, 17.828], [-4.756, 8.72, 17.903], [-0.978, 7.72, 19.835], [3.286, 4.662, 19.807], [-2.478, 5.867, 19.775], [1.656, 2.9, 19.831], [-4.632, 4.125, 19.846], [-0.518, 1.089, 19.856], [-6.379, 6.115, 19.82], [-2.172, 3.155, 19.773], [-4.323, 7.295, 19.83], [-0.162, 4.348, 19.72], [-3.036, 9.362, 19.838], [0.954, 6.423, 19.818], [-2.717, 4.467, 21.841], [-6.866, 7.42, 21.9], [0.303, 8.271, 21.868], [-3.843, 11.247, 21.872], [-4.546, 5.944, 21.9], [-0.344, 2.994, 21.825], [-1.874, 9.989, 21.89], [2.29, 7.06, 21.854], [-2.355, 7.671, 21.911], [1.818, 4.748, 21.823], [-0.666, 5.649, 21.908], [-4.832, 8.621, 21.841], [-0.903, 7.605, 23.944], [3.192, 4.756, 23.834], [-2.517, 5.827, 23.935], [1.691, 2.932, 23.954], [-4.686, 4.037, 23.874], [-0.47, 1.193, 23.854], [-6.34, 6.111, 24.016], [-2.199, 3.15, 23.878], [-4.309, 7.299, 23.972], [-0.181, 4.338, 23.938], [-3.194, 9.388, 23.911], [1.129, 6.364, 23.953]]}}], "notes_on_the_results": {"notes": ["at electron barriers under 0.09 eV the Fermi level is inside r²SCAN's own conduction band, whose electrons may hold the barrier up", "the search could add or remove atoms at the chemical potentials given, as if from a reservoir, and the interface energy includes what that gained; had the two crystals been their only source, with pure elements left over, the same cells would give 1.05 J/m², or less if those elements reacted in turn"]}, "run_times": ["structure search with the learned potential PET-MAD (162 atoms): 1,113 s on 16 vCPUs (AMD EPYC).", "r²SCAN relaxation in our DFT code (162 atoms): 290 s on 16 vCPUs (Intel Xeon).", "r²SCAN single point in our DFT code (162 atoms): 1,705 s on 16 vCPUs (AMD EPYC)."]}